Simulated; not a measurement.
{"formula": "AgAuSe", "space_group": "Cc", "property": "effective masses", "method": {"name": "r²SCAN+rVV10 without spin–orbit coupling or phonons, as the bare bands' conductivity masses, averaged over each edge's carriers at 300 K", "program": "The DFT code and BoltzTraP2 26.3.1", "known_error": "In our tests against HSE06 with spin–orbit coupling, r²SCAN's mean masses were 8% off for the electrons of 12 semiconductors and 13% off for the holes of nine, which were mostly too light."}, "notes": ["A carrier's mass is the harmonic mean over directions.", "The distance to the next band is the least at one k-point, among the states within 0.1 eV of the edge.", "Spin–orbit coupling on its heavy atoms can change the masses markedly.", "Coordinates of k are in the reciprocal axes of the conventional cell.", "The remaining notes are on the crystal's structure and ground state.", "r²SCAN+rVV10 puts Cu's and Ag's filled d levels too high, so such a compound's gap is typically 0.6 to 1.1 eV too narrow, and can close."], "structure": {"cell": {"a": 8.427, "b": 5.039, "c": 7.043, "beta": 97.39}, "sites": [["Ag", "4a", 0, 0.2031, 0], ["Au", "4a", 0.198, 0.4975, 0.285], ["Se", "4a", 0.2122, 0.1683, 0.5394]], "relaxed_in": "r²SCAN+rVV10", "starting_structure": "a calculated one from the Alexandria database"}, "values": {"electron_mass_mₑ": 0.25, "electron_masses_by_direction_mₑ": {"along b": 0.19, "along c": 0.23, "normal to the bc plane": 0.42}, "electron_density_of_states_mass_mₑ": 0.4, "effective_density_of_conduction_states_at_300_K_per_cm3": 6.4e+18, "conduction_bottom_at": "near k = (0.03, 0.12, 0)", "distance_to_the_next_conduction_band_eV": 0.92, "hole_mass_mₑ": 0.96, "hole_masses_by_direction_mₑ": {"along b": 0.67, "at 15° from [101]": 1.1, "at 21° from c": 1.4}, "hole_density_of_states_mass_mₑ": 2.9, "effective_density_of_valence_states_at_300_K_per_cm3": 1.3e+20, "valence_top_at": "near k = (0.35, 0.16, 0.19)", "distance_to_the_next_valence_band_eV": 0.41}, "ground_state": {"method": "r²SCAN+rVV10", "program": "dft", "energy_above_hull_meV_per_atom": 78, "magnetic_order": "none"}, "notes_on_the_results": {"notes": ["The remaining notes are on the crystal's structure and ground state.", "Another structure of this formula, one from Alexandria in space group C2/m, lies 57 meV per atom below the crystal."]}, "run_times": {"this_property": ["r²SCAN+rVV10 single point with band energies, 2 runs (6 atoms, 75 k-points): 8 s (bands at 2 k-points) and 20 s (bands at 113 k-points) on 4 vCPUs (AMD EPYC).", "r²SCAN+rVV10 single point with band energies, 4 runs (6 atoms, 75 k-points): from 12 s (bands at 262 k-points) to 17 s (bands at 320 k-points) on 16 vCPUs (AMD EPYC), summing to 59 s.", "BoltzTraP2, band interpolation and Boltzmann transport (6 atoms, 3 bands, 616 irreducible k-points): 10 s on 4 vCPUs (AMD EPYC).", "Together these used 18 vCPU-minutes."]}}